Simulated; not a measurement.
{"formula": "PtVO4", "space_group": "I4_1md", "property": "band gap and magnetic moments under pressure", "method": {"name": "r²SCAN, from cells of slightly less and more volume with the shape and atoms relaxed, at 0 K", "program": "dft", "known_error": "In our tests of r²SCAN on nine mostly stiff crystals without moments, the gap's dE/d ln V was on average 1.0 eV from the measured one and its dE/dP 7 meV per GPa, though a soft crystal's error per GPa can be many times that, and those tests say nothing of a magnet's slopes."}, "notes": ["The slopes leave out spin–orbit coupling, which can change them.", "The remaining notes are on the crystal's structure and ground state.", "r²SCAN can choose the wrong magnetic order, or give one to a crystal that really has none."], "caution": "Some of these results are doubtful; see the notes after them.", "values": {"gap_slope_with_pressure_meV_per_GPa": 1.1, "gap_slope_with_log_volume_eV": -0.28, "least_direct_gap_slope_with_log_volume_eV": -0.35, "log_moment_slope_with_log_volume": 0.71, "hydrostatic_bulk_modulus_GPa": 258}, "structure": {"cell": {"a": 6.37, "c": 6.118}, "sites": [["Pt", "4a", 0, 0, 0], ["V", "4a", 0, 0, 0.4966], ["O", "8b", 0, 0.3026, 0.5043], ["O", "8b", 0, 0.3102, 0.9894]], "relaxed_in": "r²SCAN", "starting_structure": "a calculated one from the Open Quantum Materials Database"}, "ground_state": {"method": "r²SCAN", "program": "dft", "energy_above_hull_meV_per_atom": 36, "band_gap_eV": 0.7, "band_gap_with_spin_orbit_eV": 0.68, "magnetic_order": "antiferromagnetic"}, "notes_on_the_results": {"notes": ["With 2% less and more volume (steps of 0.02 in ln V), and the shape and atoms relaxed, in the same magnetic order, the pressure changes by +5.41 and −4.90 GPa, which is a bulk modulus of 258 GPa. Each 1% of volume changes a by 0.41% and c by 0.18%.", "The r²SCAN gap changes by +5 meV when squeezed and by −7 meV when stretched, so dE/d ln V is −0.28 eV and dE/dP is 1.1 meV per GPa.", "The least direct gap changes by +6 meV when squeezed and by −8 meV when stretched, so its dE/d ln V is −0.35 eV and its dE/dP is 1.4 meV per GPa.", "The integral of the spin density's size, which is 0.21 μB per atom, changes by −1.36% when squeezed and by +1.48% when stretched, so d ln m/d ln V is 0.71.", "A slope of under 1 eV in the volume is within the method's error, so even its sign is unsure.", "The remaining notes are on the crystal's structure and ground state.", "Without a U, the gap in r²SCAN of a compound with moments on an open d shell can be several times too narrow."]}, "run_times": {"this_property": ["r²SCAN relaxation in a fixed cell, 7 runs (24 atoms, 144 k-points, spin-polarised): from 36 s (2 steps) to 73 s (5 steps) on 16 vCPUs (AMD EPYC), summing to 6.8 min.", "r²SCAN single point with band energies, 3 runs (24 atoms, 144 k-points, bands at 56 k-points, spin-polarised): 37 to 51 s each on 16 vCPUs (AMD EPYC), summing to 2.1 min.", "Together these used 2.4 vCPU-hours."]}}